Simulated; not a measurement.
{"formula": "PdH2S4O14", "space_group": "P2_1/c", "property": "orbital make-up of the electronic states", "method": {"name": "r²SCAN+rVV10, with Löwdin's projections of the states", "program": "our DFT code", "known_error": "In our tests on 61 crystals, our DFT code and VASP agreed within 0.05 eV on a centre and 1 point on a share nine times in ten, but another choice of orbitals often changes a share by 10 to 60% of itself, and typically moves a centre by 0.1 eV, or by 0.3 for an early metal's d and 0.7 for a metal's p."}, "notes": ["Our DFT code projects the states on free atoms' orbitals, made orthogonal by Löwdin's method, and our own script averages over energy, so counts and shares are approximate.", "A shell's centre is the mean energy of the middle 80% of its filled states, over all its element's atoms, and its marks are the means around their 10% and 90% points. Its count includes its share of the bonds, so a formally empty shell has one too.", "Energies are from the valence-band top, and states are counted down to −12 eV. A shell may have gaps between its marks, so its centre is a mean and needn't be a level. Weight in a distant band can pull a mark far out, and the centre too.", "The shares of the highest filled and the lowest empty state are means over any states that are degenerate with them. Those within 0.3 eV can differ, since a flatter band nearby can outweigh that state.", "The rest of the states lies in shells that aren't named, such as most elements' outer s, or in no orbital, as between the atoms. Most metals' empty p shells aren't projected on, so their neighbours' counts and shares take in part of that weight.", "The remaining notes are on the crystal's structure and ground state.", "Without a U, the gap in r²SCAN+rVV10 of a compound with moments on an open d shell can be several times too narrow.", "r²SCAN+rVV10 can choose the wrong magnetic order, or give one to a crystal that really has none."], "caution": "Some of these results are doubtful; see the notes after them.", "structure": {"cell": {"a": 9.184, "b": 6.803, "c": 9.066, "beta": 116.98}, "sites": [["Pd", "2a", 0, 0, 0], ["H", "4e", 0.4693, 0.2132, 0.5598], ["S", "4e", 0.2035, 0.6818, 0.8843], ["S", "4e", 0.274, 0.1355, 0.6145], ["O", "4e", 0.0686, 0.6873, 0.7188], ["O", "4e", 0.1457, 0.0033, 0.4651], ["O", "4e", 0.1667, 0.2375, 0.1479], ["O", "4e", 0.208, 0.6475, 0.4822], ["O", "4e", 0.3559, 0.2401, 0.0339], ["O", "4e", 0.3595, 0.6226, 0.898], ["O", "4e", 0.3842, 0.0133, 0.7437]], "relaxed_in": "r²SCAN+rVV10", "starting_structure": "a calculated one from the Materials Project"}, "values": {"filled_shells": {"Pd 4d": {"electrons_per_atom": 8.4, "centre_eV": -1.91, "lower_mark_eV": -5.3, "upper_mark_eV": -0.6}, "H 1s": {"electrons_per_atom": 0.3, "centre_eV": -9.57, "lower_mark_eV": -10.9, "upper_mark_eV": -5.1}, "S 3p": {"electrons_per_atom": 1.2, "centre_eV": -7.01, "lower_mark_eV": -9.6, "upper_mark_eV": -3.7}, "O 2p": {"electrons_per_atom": 4.7, "centre_eV": -4.05, "lower_mark_eV": -8.0, "upper_mark_eV": -1.7}}, "shares_within_0.3_eV_of_the_valence_band_top_percent": {"O 2p": 55, "Pd 4d": 39, "S 3p": 1, "the rest": 5}, "shares_within_0.3_eV_of_the_conduction_band_bottom_percent": {"Pd 4d": 71, "O 2p": 20, "S 3p": 1, "the rest": 7}, "shares_of_the_highest_filled_state_percent": {"O 2p": 59, "Pd 4d": 37, "the rest": 4}, "shares_of_the_lowest_empty_state_percent": {"Pd 4d": 73, "O 2p": 17, "S 3p": 2, "the rest": 7}, "other_spins_edge_below_the_valence_band_top_eV": 0.67, "other_spins_edge_above_the_conduction_band_bottom_eV": 3.15, "top_and_bottom_have_opposite_spins": true}, "ground_state": {"method": "r²SCAN+rVV10", "program": "our DFT code", "energy_above_hull_meV_per_atom": 0, "magnetic_order": "ferromagnetic", "kind_of_order_is_decided_in_this_method": false}, "notes_on_the_results": {"notes": ["What a shell has below the lowest energy that is counted, as in the 2s bands of N, O and F, is left out, so its count can be short. That limit may run through a band here, so the marks and centres of H 1s may depend on it.", "The remaining notes are on the crystal's structure and ground state.", "The magnetic order is undecided, since the lowest states are too close to rank with confidence."]}, "run_times": {"this_property": ["Our DFT code, r²SCAN+rVV10 single point with density of states (42 atoms, 36 k-points, 392-point k-mesh for the density of states, spin-polarised): 2.3 min on 16 vCPUs (AMD EPYC)."]}}